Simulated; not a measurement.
{"formula": "ZnCoO(PO4)", "space_group": "P-1", "property": "magnetic ground state among collinear orders", "method": {"name": "r²SCAN+U (U = 2.3 eV on Co)", "program": "dft", "known_error": "On oxides and halides with a U in our tests, it told rightly whether a magnet has a net moment or is an antiferromagnet in 158 of 184, missed measured ordered moments by 0.3 μB on average, and gave an order to 10 of 11 that really have none. Its competing phases and elements may have used any of our builds. Put on one zero, their energies agreed within 0.13 meV per atom in nine of ten, but about one magnetic run in fifty ended in another state."}, "notes": ["The moments are spins alone, and a site's is that within a sphere whose radius is about 0.4 of its atom's shortest bond.", "A label such as Co1 counts that element's sites, in the structure's order.", "In our tests on oxides, the gap in r²SCAN with a U missed measured ones by 0.5 eV on average, and was about as often too wide as too narrow."], "caution": "Some of these results are doubtful; see the notes after them.", "structure": {"cell": {"a": 5.28, "b": 5.418, "c": 6.813, "alpha": 106.87, "beta": 106.44, "gamma": 98.28}, "sites": [["Zn", "2i", 0.2584, 0.634, 0.2439], ["Co", "1a", 0, 0, 0], ["Co", "1b", 0, 0, 0.5], ["P", "2i", 0.3263, 0.6091, 0.7414], ["O", "2i", 0.0948, 0.9313, 0.2538], ["O", "2i", 0.1402, 0.6565, 0.8814], ["O", "2i", 0.2479, 0.7267, 0.5614], ["O", "2i", 0.312, 0.3057, 0.6467], ["O", "2i", 0.3697, 0.2874, 0.1165]], "relaxed_in": "r²SCAN+U (U = 2.3 eV on Co)", "starting_structure": "a calculated one from the Alexandria database"}, "values": {"magnetic_order": "antiferromagnetic", "kind_of_order_is_decided_in_this_method": false, "net_moment_μB_per_formula_unit": 0.0, "site_moments_μB": {"Co1": [2.88, -2.88], "Co2": [1.9, -1.9], "O1": [0.2, -0.2], "O2": [0.04, -0.04]}, "list_of_orders": [{"order": "the ground state's order (spins opposed in none of the Co1–Co2 pairs at 3.41 Å, all of the Co1–Co1 pairs at 5.28 Å and all at 5.42 Å)", "energy_meV_per_magnetic_atom": -1.6}, {"order": "spins opposed in none of the Co1–Co2 pairs at 3.41 Å, none of the Co1–Co1 pairs at 5.28 Å and all at 5.42 Å", "energy_meV_per_magnetic_atom": -1.1}, {"order": "parallel spins", "energy_meV_per_magnetic_atom": 0}, {"order": "spins opposed in all of the Co1–Co2 pairs at 3.41 Å, all of the Co1–Co1 pairs at 5.28 Å and none at 5.42 Å", "energy_meV_per_magnetic_atom": 4.9}]}, "ground_state": {"method": "r²SCAN+U", "program": "dft", "energy_above_hull_meV_per_atom": 66}, "notes_on_the_results": {"notes": ["By their coarse meshes of k-points, the list's energies can be several meV off.", "Spins are parallel out to 3.41 Å, and opposed in all of the Co1–Co1 pairs at 5.28 Å and in all of the Co2–Co2 pairs at 5.28 Å. The spins form alternating (1 −1 0) layers, 4.0 Å apart.", "This is the lowest state found from 13 collinear starts. The list's distances and energies, per Co, are from rougher runs with fewer k-points, on the structure relaxed from parallel spins. With the full k-points, and relaxed only where that promised a gain, this state lies 1.6 meV per Co below parallel spins. Relaxing this order promised next to no gain, so its structure is the one to which the parallel start relaxed. The list leaves out further states, from +0.5 up.", "The electrons with a U may settle in several states, and this is the lowest that a search found in this cell. A run that starts from free atoms' orbitals, with high parallel spins, ends instead in another insulating state. That lies 6 meV per atom above the lowest state that a search of the orbitals finds, with both on a starting guess that a learned potential had relaxed and DFT hadn't."]}}